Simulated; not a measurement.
{"formula": "C9H9Br3N2O3", "space_group": "P-1", "property": "Bader charges", "method": {"name": "r²SCAN+rVV10, with Bader's analysis of the density", "program": "our DFT code", "known_error": "In our tests on over 100 crystals, our DFT code's and VASP's mean charges of an element differed by 0.01 e in the median, and by about 0.3 e at most, in perchlorates, where our DFT code's match a calculation with all the electrons."}, "notes": ["Sites are numbered by element in the order of the structure's list, and are given only where an element's atoms differ by 0.05 e or more.", "A Bader charge is not an oxidation state: in a salt it's usually smaller, and in an alloy it also counts how the atoms share the space.", "Our own script averages the atoms' charges, and gives any maximum of the density on a bond between two like atoms of a non-metal or metalloid to those atoms.", "The remaining notes are on the crystal's structure and ground state.", "In a crystal of molecules, the gap in r²SCAN+rVV10 was typically 35 to 45% narrower than by G₀W₀ in our tests."], "values": {"mean_charges_e": {"C": 0.54, "H": 0.15, "O": -1.21, "N": -1.32, "Br": 0.01}, "charges_of_unlike_sites_e": {"C1": 0.38, "C2": 1.68, "C3": 0.48, "C4": 1.54, "C5": -0.02, "C6": 0.0, "C7": 0.44, "C8": 0.41, "C9": -0.06, "H1": 0.08, "H2": 0.09, "H3": 0.47, "H4": 0.02, "H5": 0.56, "H6": 0.02, "H7": 0.04, "H8": 0.05, "H9": 0.06, "O1": -1.23, "O2": -1.26, "O3": -1.15}, "mean_basin_volumes_Å3": {"C": 8.1, "H": 5.6, "O": 16.5, "N": 12.8, "Br": 35.0}}, "structure": {"cell": {"a": 8.853, "b": 9.07, "c": 9.088, "alpha": 70.42, "beta": 63.18, "gamma": 75.48}, "sites": [["C", "2i", 0.014, 0.1374, 0.3017], ["C", "2i", 0.1628, 0.2013, 0.2881], ["C", "2i", 0.2768, 0.2722, 0.7291], ["C", "2i", 0.2915, 0.8432, 0.5338], ["C", "2i", 0.3495, 0.3702, 0.7614], ["C", "2i", 0.3864, 0.8919, 0.9534], ["C", "2i", 0.4432, 0.7668, 0.4192], ["C", "2i", 0.4626, 0.1927, 0.164], ["C", "2i", 0.4735, 0.654, 0.3332], ["H", "2i", 0.0101, 0.173, 0.1753], ["H", "2i", 0.0324, 0.0085, 0.3376], ["H", "2i", 0.129, 0.7132, 0.5362], ["H", "2i", 0.2707, 0.8725, 0.9511], ["H", "2i", 0.3834, 0.1027, 0.586], ["H", "2i", 0.3774, 0.8505, 0.084], ["H", "2i", 0.3932, 1.0184, 0.9116], ["H", "2i", 0.4537, 0.3204, 0.1126], ["H", "2i", 0.4642, 0.1649, 0.2898], ["O", "2i", 0.1468, 0.297, 0.3621], ["O", "2i", 0.303, 0.9445, 0.5913], ["O", "2i", 0.3094, 0.1398, 0.1858], ["N", "2i", 0.1393, 0.8015, 0.5749], ["N", "2i", 0.4012, 0.1914, 0.6213], ["Br", "2i", 0.0486, 0.249, 0.8082], ["Br", "2i", 0.235, 0.5059, 0.9034], ["Br", "2i", 0.3174, 0.5438, 0.3405]], "relaxed_in": "r²SCAN+rVV10", "starting_structure": "a measured one from the Crystallography Open Database"}, "ground_state": {"method": "r²SCAN+rVV10", "program": "our DFT code", "energy_above_hull_meV_per_atom": 284, "magnetic_order": "none"}, "notes_on_the_results": {"notes": ["The remaining notes are on the crystal's structure and ground state.", "Its volume ends 7% smaller than in the measured structure from which it began. The calculation leaves out thermal and zero-point expansion."]}, "run_times": {"this_property": ["Our DFT code, r²SCAN+rVV10 single point with Bader charges (52 atoms, 72 k-points): 20 s on 16 vCPUs (AMD EPYC)."]}}